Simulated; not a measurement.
{"formula": "Ba3P4O13", "space_group": "P-1", "property": "surface energy and band edges", "of": {"face": "(0 0 1)", "terminations": ["Ba, with 2 O at 0.15 Å beneath it as cut", "2 O, with O at 0.43 Å beneath it as cut"]}, "method": {"name": "r²SCAN on a slab", "program": "dft"}, "notes": ["The cut breaks 12.5 Ba–O (2.69 to 2.90 Å) bonds per nm², for the two new faces together.", "The slab's two sides differ, so its energy and stress are their means, and any pair of numbers is in the order of the terminations.", "The slab is bare and stoichiometric. A learned potential (PET-OMat) chose its cut.", "The remaining notes are on the crystal's structure and ground state.", "The gap in r²SCAN is typically 20 to 30% too narrow, by our tests."], "caution": "Some of these results are doubtful; see the notes after them.", "structure": {"cell": {"a": 7.592, "b": 8.655, "c": 10.611, "alpha": 108.08, "beta": 104.58, "gamma": 102.47}, "sites": [["Ba", "1a", 0, 0, 0], ["Ba", "1f", 0.5, 0, 0.5], ["Ba", "2i", 0.1327, 0.221, 0.7287], ["Ba", "2i", 0.3492, 0.7695, 0.7707], ["P", "2i", 0.1626, 0.5413, 0.366], ["P", "2i", 0.1741, 0.2047, 0.3641], ["P", "2i", 0.3418, 0.8191, 0.1453], ["P", "2i", 0.3481, 0.4802, 0.1355], ["O", "2i", 0.0314, 0.8847, 0.7408], ["O", "2i", 0.0383, 0.5155, 0.7338], ["O", "2i", 0.1925, 0.4091, 0.439], ["O", "2i", 0.2021, 0.8363, 0.224], ["O", "2i", 0.2051, 0.1439, 0.4851], ["O", "2i", 0.2153, 0.3074, 0.0318], ["O", "2i", 0.2303, 0.715, 0.483], ["O", "2i", 0.3011, 0.6136, 0.0688], ["O", "2i", 0.3112, 0.5418, 0.283], ["O", "2i", 0.3114, 0.8841, 0.0267], ["O", "2i", 0.3245, 0.2027, 0.2947], ["O", "2i", 0.4421, 0.4983, 0.8221], ["O", "2i", 0.4489, 0.1035, 0.7558]], "relaxed_in": "r²SCAN", "starting_structure": "a measured one from the Crystallography Open Database", "slab": {"atoms": 120, "thickness_A": 28.4, "surface_cell": {"a": 7.59, "b": 8.66, "gamma": 102.5}}}, "values": {"mean_surface_energy_J_per_m2": null, "ionisation_energy_eV": null, "electron_affinity_eV": null}, "ground_state": {"method": "r²SCAN", "program": "dft", "energy_above_hull_meV_per_atom": 1, "magnetic_order": "none"}, "notes_on_the_results": {"notes": ["As cut, the slab has an electric field inside, from a polar cut or from charge that passes between its sides, and it wasn't relaxed. Another termination of this face needn't have one. Such a field tilts a slab's levels, and makes its energy depend on its thickness. So its figures are unreliable, and none is given as a value."], "on_the_method": {"known_error": "None applies, since it gives no value."}}, "run_times": {"this_property": ["The learned potential PET-OMat, first guess at the structure, which DFT may not use (40 atoms): 19 s on 4 vCPUs (Intel Xeon).", "The learned potential PET-OMat, screening and relaxations of candidate slabs, 5 runs: from 3.2 min (at most 128 atoms, 1 face) to 15 min (at most 128 atoms, 14 faces) on 16 vCPUs, summing to 44 min.", "r²SCAN relaxation in a fixed cell, 6 runs (cell with vacuum): from 43 s (80 atoms, 6 k-points, 6 steps) to 2.8 min (200 atoms, 2 k-points, 7 steps) on 16 vCPUs, summing to 9.0 min.", "r²SCAN single point, 19 runs: from 7 s (40 atoms, 24 k-points) to 15 min (120 atoms, 56 k-points, cell with vacuum) on 16 vCPUs, summing to 46 min.", "r²SCAN single point with band energies, 5 runs: from 5 s (40 atoms, 12 k-points, bands at 1 k-point) to 5.3 min (120 atoms, 6 k-points, bands at 17 k-points, cell with vacuum) on 16 vCPUs, summing to 13 min.", "HSE06 single point with band energies (40 atoms, 12 k-points, bands at 1 k-point): 27 s on 32 vCPUs (AMD EPYC).", "HSE06 single point, 3 runs (cell with vacuum): from 61 s (80 atoms, 4 k-points) to 5.3 min (120 atoms, 2 k-points) on 16 vCPUs, summing to 7.7 min.", "Together these used 32 vCPU-hours.", "These runs were for 5 cuts of its faces together."]}}